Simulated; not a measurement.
{"property": "core-level binding energies and their shifts (XPS)", "surface": "β-Si₃N₄(0001) with 6.0 NH₂ and 6.0 NH per nm²", "species": "What this step leaves on the surface.", "step": "Later ligand exchange, on β-Si₃N₄(0001) with 6.0 NH₂ and 6.0 NH per nm²: first Si₂Cl₆ binds at N–H and loses Cl as HCl; and in this step the grafted group loses Cl as HCl to another N–H", "equation": "N–H* + N–Si(SiCl₃)Cl₂* → (N)₂Si(SiCl₃)Cl* + HCl", "notation": "A star marks what is bound to the surface. The atoms before a grafted atom count the surface's hydrogens that its ligands have taken, and it may be bonded to more. SiCl₃ is trichlorosilyl.", "molecules": ["Si₂Cl₆, hexachlorodisilane (HCDS)", "HCl, hydrogen chloride"], "structure_from": "r²SCAN+rVV10 in our DFT code relaxed it, after a search with a learned potential. In that functional the step's energy is +0.84 eV, where a negative one is downhill. That doesn't show that the step occurs, and the product may have lower forms.", "series": ["Core levels after a step on several surfaces: first Si₂Cl₆ binds at X–H and loses Cl as HCl; and in this step the grafted group loses Cl as HCl to another X–H, changing the surface", "Core levels after a step on β-Si₃N₄(0001) with 6.0 NH₂ and 6.0 NH per nm²: first a precursor of Si binds at N–H and loses Cl as HCl; and in this step the grafted group loses Cl as HCl to another N–H, changing the rest of the precursor", "Core levels after a step on β-Si₃N₄(0001) with 6.0 NH₂ and 6.0 NH per nm²: Si₂Cl₆ loses one Cl after another, the first as it arrives from the gas, changing the number of ligands already lost"], "slab": "The slab was cut from the bulk crystal, with five atomic planes. Its lowest layers are held at the bulk's places, and their cut bonds are capped with H. Its top was annealed with the learned potential PET-MAD-S 1.6, and r²SCAN+rVV10 then chose among several forms. Here its cell has 47 Si, 69 N, 43 H and 4 Cl in all, on 1.50 nm², which makes 0.67 of the added species per nm². The crystal's own narrow channels run straight through the slab, to its held back.", "definition": "A binding energy is the energy that takes one electron out of that atom's core shell, with the other electrons relaxed and the nuclei held, as in the main line of an X-ray photoelectron spectrum (XPS). It counts from the clean face's vacuum level, with the substrate's own lines held where they are on the clean face, as spectra are aligned in practice. A measured spectrum counts from the sample's Fermi level, and so lies several eV lower, so it's the distances between the lines here, the substrate's included, that compare with one. A shift is this line less the other, so that a positive one is a higher binding energy. Its initial-state part is the change in the depth of the shell's Kohn–Sham level without a hole, and its final-state part is the rest, which is negative where the hole is better screened. Satellites, multiplets and vibrations are left out.", "method": "Plane-wave PAW DFT in VASP 6.6.1, in r²SCAN, HSE06 and PBEsol, all on that one structure, with a cutoff of 450 eV, real-space projectors, Gaussian smearing of 0.05 eV, the Γ point, and the Coulomb kernel cut off across the vacuum. The PAW files are Si_GW, N_GW, H and Cl_GW. Each energy is the difference of two self-consistent total energies, with and without the hole (ΔSCF). The hole is spherical and has no spin, and the rest of the core is frozen. The runs have no spin. The electron leaves the slab. Our own classical correction turns the thin slab, with a hole in every cell, into a thick solid with one hole. It treats the hole as a charge in a layered dielectric (after Komsa and Pasquarello, Phys. Rev. Lett. 110, 095505, 2013), whose permittivity is the slab's own answer to a field in r²SCAN. With a hole the bands' fillings are held, with few or no empty bands, so VASP's warnings of too few bands and of their order are expected. The energy is minimised until a step gains under 3 meV, or for at most 16 steps (twice, if those still gain over 30), in PBEsol from the ground state's orbitals, and then in each other functional from the last one's. That aims at the state which grows out of the ground state, though where the hole pulls an empty level down, electrons can drift into it. Charges are Bader's, from critic2, and count the hole's own. They're only a rough guide to a shift, since a hole makes its atom's basin swell, and the border between two atoms of one element moves easily. So a species' gain of Bader electrons overstates what the hole draws from the slab, most of all where its atom is bonded to the surface. A bond here is a distance within about 0.4 Å of the sum of two covalent radii. For H that is 0.3 Å, so a line's fragment may be named without an H that bridges to the surface.", "scale": "The calculation gives only differences, so each functional is made to match one measured line of each element, which no shift depends on: Si 2p3/2 at 107.1 eV in SiH4 gas (our estimate from the 107.3 eV that Ozaki et al., 2016 give for Si 2p, which we take for the doublet's centre); Cl 2p3/2 at 207.39 eV in HCl gas (as given by Beach, 1985); N 1s at 405.52 eV in NH3 gas (as given by Jana and Herbert, 2023).", "known_errors": "Our lab check was on OH, water and small molecules on oxides, half of them on TiO₂. r²SCAN missed 14 measured shifts between two lines of one element in one sample by 0.30 eV on average, or 11% of their mean size (HSE06 by 0.31 eV and PBEsol by 0.29 eV), and by 1.1 at most, and had the right sign in 14 of the 14 of 0.2 eV or more. It missed 4 distances between lines of unlike elements by 0.34 eV on average, or 0.16% (HSE06 by 0.26 eV and PBEsol by 0.53 eV), and by 0.5 at most. That met our own marks. It had no case like this one, with such a species on this sort of substrate, so these values' errors may be larger. On the molecules by which we chose the PAW files, r²SCAN's shifts differed on average from those of all-electron PySCF, whose whole core relaxes, by 0.18 eV for Si (7%; 6 molecules; 0.11 eV in the final-state part alone), 0.09 eV for Cl (3%; 7 molecules; 0.03 eV in the final-state part alone) and 0.04 eV for N (1%; 8 molecules; 0.02 eV in the final-state part alone). In tests on a few insulators and semiconductors, a line moved by 0.03 eV on average and 0.16 at most with the holes twice as far apart, at the same coverage (21 holes, in PBEsol); by 0.03 eV on average and 0.10 at most with a thicker slab (9 holes, in PBEsol); by 0.01 eV on average and 0.08 at most with a finer k-mesh (15 holes, in PBEsol); by 0.03 eV on average and 0.13 at most with a cutoff of 600 eV and exact projectors (9 holes, in r²SCAN). Between our thin slabs of one compound, the distance of the substrate's own lines from each other varies by up to about 0.4 eV (0.7 in SrTiO₃). No shift of a surface species from a free molecule was checked against measurements, and such a one also has the error of the face's vacuum level. The lines are for this coverage, and include the field of the species in the other cells. In three PBEsol tests outside metals, a quarter of the coverage moved a line by 0.14 to 0.37 eV, or 14 to 27% of the species' change to the vacuum level. A line also depends on its structure: bonds 0.02 Å shorter moved one molecule's Hf 4f by 0.22 eV.", "doubts_on_the_structure": ["Each line's atom is described by its bonds in the structure that was used."], "substrate": {"about": "Its own lines are of a hole on one atom near the clean slab's middle, which is only 4 Å under its outermost atoms, moved by their initial-state shifts to the mean of that element's atoms there.", "binding_energy_eV": {"Si 2p3/2": {"r²SCAN": 104.67, "HSE06": 104.68, "PBEsol": 104.55}, "N 1s": {"r²SCAN": 400.42, "HSE06": 400.44, "PBEsol": 400.55}}, "standard_deviation_of_those_atoms'_levels_in_r²SCAN_eV": {"Si": 0.05, "N": 0.1}, "electronic_permittivity_in_the_slab's_middle_in_r²SCAN": 4.1, "change_of_the_vacuum_level_from_the_clean_face's_in_r²SCAN_eV": 1.57}, "lines": [{"line": "Si 2p3/2", "atom": "Si1", "which_is": "Si in Cl4Si2, bonded to Cl and Si, and to 2 N of the surface", "atoms_like_it_with_itself": 1, "bond_lengths_ang": {"Cl": [2.1], "Si": [2.35], "surface N": [1.7, 1.73]}, "height_over_the_clean_face's_outermost_heavy_atom_ang": 0.2, "binding_energy_eV": {"r²SCAN": 104.98, "HSE06": 105.06, "PBEsol": 104.9}, "shifts": [{"from": "the substrate's own line", "eV": {"r²SCAN": 0.31, "HSE06": 0.38, "PBEsol": 0.35}, "initial-state_part_in_r²SCAN_eV": 0.48, "final-state_part_in_r²SCAN_eV": -0.17}, {"from": "free Si2Cl6's Si bonded to 3 Cl and Si", "eV": {"r²SCAN": -4.2, "HSE06": -4.24, "PBEsol": -4.15}, "initial-state_part_in_r²SCAN_eV": -3.1, "final-state_part_in_r²SCAN_eV": -1.1}], "in_r²SCAN": {"bader_charge_without_and_with_the_hole_e": [2.24, 1.71], "species'_gain_of_bader_electrons_with_the_hole": 0.59, "correction_for_the_hole's_images_already_included_eV": 2.18}}, {"line": "Cl 2p3/2", "atom": "Cl2", "which_is": "Cl in Cl4Si2, bonded to Si", "atoms_like_it_with_itself": 1, "bond_lengths_ang": {"Si": [2.17]}, "height_over_the_clean_face's_outermost_heavy_atom_ang": 3.4, "binding_energy_eV": {"r²SCAN": 202.18, "HSE06": 202.15, "PBEsol": 202.21}, "shifts": [{"from": "free Si2Cl6's Cl bonded to Si", "eV": {"r²SCAN": -4.28, "HSE06": -4.32, "PBEsol": -4.21}, "initial-state_part_in_r²SCAN_eV": -3.21, "final-state_part_in_r²SCAN_eV": -1.07}], "in_r²SCAN": {"bader_charge_without_and_with_the_hole_e": [-0.76, 0.0], "species'_gain_of_bader_electrons_with_the_hole": 0.16, "correction_for_the_hole's_images_already_included_eV": 2.49}}, {"line": "Cl 2p3/2", "atom": "Cl3", "which_is": "Cl in Cl4Si2, bonded to Si", "atoms_like_it_with_itself": 3, "bond_lengths_ang": {"Si": [2.11]}, "height_over_the_clean_face's_outermost_heavy_atom_ang": 2.3, "binding_energy_eV": {"r²SCAN": 203.19, "HSE06": 203.17, "PBEsol": 203.17}, "shifts": [{"from": "free Si2Cl6's Cl bonded to Si", "eV": {"r²SCAN": -3.27, "HSE06": -3.29, "PBEsol": -3.25}, "initial-state_part_in_r²SCAN_eV": -2.3, "final-state_part_in_r²SCAN_eV": -0.97}], "in_r²SCAN": {"bader_charge_without_and_with_the_hole_e": [-0.75, 0.0], "species'_gain_of_bader_electrons_with_the_hole": 0.15, "range_of_the_like_atoms'_initial-state_shifts_from_this_one_eV": [-0.03, 0.17], "correction_for_the_hole's_images_already_included_eV": 2.4}}, {"line": "Si 2p3/2", "atom": "Si4", "which_is": "Si in Cl4Si2, bonded to 3 Cl and Si, and to N of the surface", "atoms_like_it_with_itself": 1, "bond_lengths_ang": {"Cl": [2.09, 2.11, 2.17], "Si": [2.35], "surface N": [2.07]}, "height_over_the_clean_face's_outermost_heavy_atom_ang": 1.7, "binding_energy_eV": {"r²SCAN": 106.05, "HSE06": 106.18, "PBEsol": 105.92}, "shifts": [{"from": "the substrate's own line", "eV": {"r²SCAN": 1.38, "HSE06": 1.5, "PBEsol": 1.37}, "initial-state_part_in_r²SCAN_eV": 1.55, "final-state_part_in_r²SCAN_eV": -0.17}, {"from": "free Si2Cl6's Si bonded to 3 Cl and Si", "eV": {"r²SCAN": -3.13, "HSE06": -3.12, "PBEsol": -3.13}, "initial-state_part_in_r²SCAN_eV": -2.03, "final-state_part_in_r²SCAN_eV": -1.1}], "in_r²SCAN": {"bader_charge_without_and_with_the_hole_e": [2.21, 1.28], "species'_gain_of_bader_electrons_with_the_hole": 0.36, "correction_for_the_hole's_images_already_included_eV": 2.34}}, {"line": "N 1s", "atom": "N5", "which_is": "surface N bonded to 2 H and Si, and to Si of the species", "atoms_like_it_with_itself": 1, "bond_lengths_ang": {"H": [1.02, 1.03], "Si": [1.78], "species Si": [2.07]}, "hydrogen_bonds": ["donated to N, 1.88 Å from the H"], "height_over_the_clean_face's_outermost_heavy_atom_ang": 0.0, "binding_energy_eV": {"r²SCAN": 402.64, "HSE06": 402.68, "PBEsol": 402.62}, "shifts": [{"from": "the substrate's own line", "eV": {"r²SCAN": 2.22, "HSE06": 2.24, "PBEsol": 2.06}, "initial-state_part_in_r²SCAN_eV": 1.75, "final-state_part_in_r²SCAN_eV": 0.47}], "in_r²SCAN": {"bader_charge_without_and_with_the_hole_e": [-1.72, -1.52], "correction_for_the_hole's_images_already_included_eV": 2.15}}, {"line": "N 1s", "atom": "N6", "which_is": "surface N bonded to H and Si, and to Si of the species", "atoms_like_it_with_itself": 1, "bond_lengths_ang": {"H": [1.01], "Si": [1.72], "species Si": [1.7]}, "height_over_the_clean_face's_outermost_heavy_atom_ang": 0.0, "binding_energy_eV": {"r²SCAN": 401.47, "HSE06": 401.46, "PBEsol": 401.54}, "shifts": [{"from": "the substrate's own line", "eV": {"r²SCAN": 1.05, "HSE06": 1.03, "PBEsol": 0.98}, "initial-state_part_in_r²SCAN_eV": 0.58, "final-state_part_in_r²SCAN_eV": 0.47}], "in_r²SCAN": {"bader_charge_without_and_with_the_hole_e": [-1.96, -1.56], "correction_for_the_hole's_images_already_included_eV": 2.12}}, {"line": "N 1s", "atom": "N7", "which_is": "surface N bonded to 2 Si, and to Si of the species", "atoms_like_it_with_itself": 1, "bond_lengths_ang": {"Si": [1.73, 1.76], "species Si": [1.73]}, "height_over_the_clean_face's_outermost_heavy_atom_ang": -1.4, "binding_energy_eV": {"r²SCAN": 401.06, "HSE06": 401.1, "PBEsol": 401.17}, "shifts": [{"from": "the substrate's own line", "eV": {"r²SCAN": 0.64, "HSE06": 0.66, "PBEsol": 0.62}, "initial-state_part_in_r²SCAN_eV": 0.65, "final-state_part_in_r²SCAN_eV": -0.01}], "in_r²SCAN": {"bader_charge_without_and_with_the_hole_e": [-2.3, -1.72], "correction_for_the_hole's_images_already_included_eV": 2.05}}], "agreement_of_the_functionals": {"shifts_whose_sign_they_agree_on": 9, "shifts_whose_sign_they_disagree_on": 0, "their_mean_span": "0.08 eV, or 4% of the shifts' mean size"}, "clean_face's_top_atoms'_binding_energies_in_r²SCAN_eV": ["N bonded to 2 H and Si, 0.0 Å deep: 402.16", "Si bonded to 4 N, 1.4 Å deep: 104.83", "N bonded to H and 2 Si, 1.5 Å deep: 400.95", "N bonded to 3 Si, 1.2 Å deep: 400.59", "Si bonded to 4 N, 2.9 Å deep: 104.71", "N bonded to 3 Si, 2.9 Å deep: 400.64"], "structure": {"about": "In Å, with z along the outward normal. The atoms with lines are numbered, and the rest of the species and the slab's nearest atoms follow.", "cell_ang": [[13.158, 0.0, 0.0], [-6.579, 11.395, 0.0], [0.0, 0.0, 22.0]], "atoms": ["Si1 0.00 0.00 0.00", "Cl2 -0.66 0.02 3.19", "Cl3 -3.38 -0.93 2.07", "Si4 -1.35 -1.17 1.52", "N5 -2.12 -2.09 -0.17", "N6 -0.35 1.65 -0.19", "N7 -0.17 -0.73 -1.56", "Cl -0.61 -3.01 2.18", "Cl 1.91 0.11 0.87", "H -0.14 2.23 0.61", "H -2.48 -3.00 0.12", "H -2.95 -1.54 -0.44", "Si -0.78 2.51 -1.61", "Si -1.10 -2.19 -1.63", "Si 0.37 0.08 -3.02", "H 2.04 2.10 -0.91", "H 3.76 -0.49 -0.95", "H 1.54 -2.55 0.67", "N -0.11 4.09 -1.44", "N -2.07 -2.12 -3.06", "H 3.06 -2.29 0.02", "N -0.34 1.65 -3.05", "N -0.08 -3.53 -1.46", "N -2.47 2.72 -1.70", "N 2.09 0.26 -2.95", "N -4.31 -1.10 -1.66", "H -0.14 -5.36 0.67", "H -4.83 -1.72 -1.04", "H -4.93 1.08 0.65", "N -0.11 -0.74 -4.49", "H -2.97 -4.85 -0.84", "N 2.19 -2.78 -0.07", "H 3.85 2.31 0.07"]}, "run_times": ["the ground state of a slab in VASP, in PBEsol and then r²SCAN and then HSE06, with its answer to a field (163 atoms): 1,284 s on 16 vCPUs (Intel Xeon).", "a core hole of a slab in VASP, in PBEsol and then r²SCAN and then HSE06, 7 runs (163 atoms): 678 to 1,150 s each on 16 vCPUs (AMD EPYC, Intel Xeon)."]}